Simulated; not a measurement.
{"formula": "Y3MgO", "space_group": "Pm-3m", "property": "shifts of the vibrations at Γ with pressure", "method": {"name": "harmonic modes at Γ, from force constants by perturbation theory in r²SCAN, in cells with 2% less and more volume, with the shape and atoms relaxed", "program": "The DFT code, with our own scripts for the modes and their slopes", "known_error": "In our only test on a metal, Sb, the slope was nearly twice the measured one, while in 14 insulators without moments, half of 62 measured slopes, all under 10 cm⁻¹ per GPa, were met within 0.4."}, "notes": ["A Grüneisen parameter is −d ln ν/d ln V, and a slope is that times the frequency over the bulk modulus, both at zero pressure and 0 K.", "In our tests, two codes' Grüneisen parameters differed by up to 0.15 for lines above 170 cm⁻¹, and mostly by up to 0.4 for those from 90 to 150, and none under 90 was compared. For a line near 90 cm⁻¹ that pressure softens fast, they were −5.9 and −4.4.", "In our tests on 20 non-magnetic metals in r²SCAN, 1.5 times the k-points along each axis changed the highest line's Grüneisen parameter by 3% or less in 18, and by 10 and 14% in the other two.", "The k-points can move a metal's low modes far: in our tests a denser mesh raised one by half in one metal, and made a large imaginary one real in another."], "caution": "Some of these results are doubtful; see the notes after them.", "structure": {"cell": {"a": 4.835}, "sites": [["Y", "3c", 0, 0.5, 0.5], ["Mg", "1a", 0, 0, 0], ["O", "1b", 0.5, 0.5, 0.5]], "relaxed_in": "r²SCAN", "starting_structure": "a calculated one from the Alexandria database"}, "values": {"highest_mode_slope_cm-1_per_GPa": 10.7, "highest_mode_gruneisen_parameter": 2.22, "least_gruneisen_parameter_of_modes_from_50_cm-1": 0.2, "modes": [{"frequency_cm-1": 131, "symmetry": "T2u", "allowed_in": "neither Raman nor infrared", "gruneisen_parameter": 0.2, "slope_cm-1_per_GPa": 0.4, "kinetic_energy_and_motion": "Y 100%"}, {"frequency_cm-1": 189, "symmetry": "T1u", "allowed_in": "infrared", "gruneisen_parameter": 1.25, "slope_cm-1_per_GPa": 3.2, "kinetic_energy_and_motion": "Y 97%"}, {"frequency_cm-1": 216, "symmetry": "T1u", "allowed_in": "infrared", "gruneisen_parameter": 1.55, "slope_cm-1_per_GPa": 4.5, "kinetic_energy_and_motion": "Mg 87%"}, {"frequency_cm-1": 355, "symmetry": "T1u", "allowed_in": "infrared", "gruneisen_parameter": 2.22, "slope_cm-1_per_GPa": 10.7, "kinetic_energy_and_motion": "O 93%; stretches Y–O"}], "bulk_modulus_GPa": 73}, "ground_state": {"method": "r²SCAN", "program": "dft", "energy_above_hull_meV_per_atom": 28, "magnetic_order": "none"}, "notes_on_the_results": {"notes": ["If it's really a metal, free electrons largely hide the infrared lines.", "A separate calculation of its harmonic spectrum, by frozen waves, found no imaginary mode at its own wavevectors."]}, "run_times": {"this_property": ["r²SCAN relaxation in a fixed cell, 3 runs (5 atoms, 864 k-points, 1 step): 7 to 8 s each on 4 vCPUs (AMD EPYC), summing to 22 s.", "r²SCAN DFPT Γ-point phonons with their ground state, 3 runs (5 atoms, 864 k-points): 63 to 96 s each on 16 vCPUs (Intel Xeon), summing to 3.9 min.", "Together these used 63 vCPU-minutes."]}}